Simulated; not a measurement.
{"formula": "MgMnV5O12", "space_group": "P1", "property": "band gap and magnetic moments under pressure", "method": {"name": "r²SCAN+U (U = 1.7 eV on Mn and 1 eV on V), from cells of slightly less and more volume with the shape and atoms relaxed, at 0 K", "program": "dft", "known_error": "In our tests of r²SCAN on nine mostly stiff crystals without moments, the gap's dE/d ln V was on average 1.0 eV from the measured one and its dE/dP 7 meV per GPa, though a soft crystal's error per GPa can be many times that, and those tests say nothing of a magnet's slopes."}, "notes": ["The remaining notes are on the crystal's structure and ground state.", "In our tests on oxides, the gap in r²SCAN with a U missed measured ones by 0.5 eV on average, and was about as often too wide as too narrow.", "r²SCAN+U can choose the wrong magnetic order, or give one to a crystal that really has none."], "caution": "Some of these results are doubtful; see the notes after them.", "structure": {"cell": {"a": 5.445, "b": 6.962, "c": 6.969, "alpha": 75.35, "beta": 71.5, "gamma": 71.47}, "sites": [["Mg", "1a", -0.0058, 0.0055, -0.0047], ["Mn", "1a", 0.9957, 0.6193, 0.381], ["V", "1a", 0.0057, 0.5415, 0.8983], ["V", "1a", 0.4973, 0.8084, 0.1947], ["V", "1a", 0.4878, 0.3426, 0.1075], ["V", "1a", 0.5294, 0.8782, 0.6647], ["V", "1a", 0.9868, 0.1007, 0.4675], ["O", "1a", 0.0665, 0.3226, 0.3292], ["O", "1a", 0.0917, 0.9318, 0.2925], ["O", "1a", 0.1359, 0.0214, 0.6691], ["O", "1a", 0.3526, 0.458, 0.8812], ["O", "1a", 0.4098, 0.8645, 0.9328], ["O", "1a", 0.4191, 0.5409, 0.2496], ["O", "1a", 0.5643, 0.7535, 0.463], ["O", "1a", 0.5705, 0.0731, 0.143], ["O", "1a", 0.6491, 0.121, 0.5611], ["O", "1a", 0.8591, 0.326, 0.9735], ["O", "1a", 0.8981, 0.6897, 0.6759], ["O", "1a", 0.9002, 0.7203, 0.0768]], "relaxed_in": "r²SCAN+U (U = 1.7 eV on Mn and 1 eV on V)", "starting_structure": "a calculated one from the Materials Project"}, "values": {"gap_slope_with_pressure_meV_per_GPa": null, "gap_slope_with_log_volume_eV": null, "least_direct_gap_slope_with_log_volume_eV": null, "log_moment_slope_with_log_volume": 0.03, "hydrostatic_bulk_modulus_GPa": 81.3}, "ground_state": {"method": "r²SCAN+U", "program": "dft", "energy_above_hull_meV_per_atom": 76, "band_gap_eV": 0.44, "magnetic_order": "ferromagnetic"}, "notes_on_the_results": {"notes": ["With 2% less and more volume (steps of 0.02 in ln V), and the shape and atoms relaxed, in the same magnetic order, the pressure changes by +1.76 and −1.49 GPa, which is a bulk modulus of 81.3 GPa. Each 1% of volume changes a by 0.38%, b by 0.12% and c by 0.25%, and the angles too.", "The r²SCAN+U gap changes by −4 meV when squeezed and by +19 meV when stretched. Those make no single slope. The squeezed side alone gives a dE/d ln V of 0.20 eV and the stretched side 0.95, and neither counts as a result.", "The least direct gap changes by −3 meV when squeezed and by +12 meV when stretched. Those make no single slope. The squeezed side alone gives a dE/d ln V of 0.14 eV and the stretched side 0.61, and neither counts as a result.", "The integral of the spin density's size, which is 0.57 μB per atom, changes by −0.08% when squeezed and by +0.05% when stretched, so d ln m/d ln V is 0.03. The net moment doesn't change."]}, "run_times": {"this_property": ["r²SCAN+U relaxation in a fixed cell, 9 runs (19 atoms, 175 k-points, spin-polarised): from 3.0 min (4 steps) to 7.3 min (8 steps) on 16 vCPUs (Intel Xeon), summing to 52 min.", "r²SCAN+U single point with band energies, 3 runs (19 atoms, 175 k-points, bands at 81 k-points, spin-polarised): 50 to 83 s each on 16 vCPUs (Intel Xeon), summing to 3.5 min.", "Together these used 15 vCPU-hours."]}}